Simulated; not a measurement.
{"material": "amorphous Sc₀.₇Mg₀.₃O₀.₈₂N₀.₃₅ on monolayer WS₂", "family": "amorphous insulators on monolayer channels", "design": {"channel": "WS2", "host": "Sc", "guest": "Mg", "share": 0.3, "nitrogen": 0.3}, "what": "one periodic stack of partly crystallised Sc₀.₇Mg₀.₃O₀.₈₂N₀.₃₅ and monolayer WS₂, with two interfaces", "formula": "Mg18Sc42W12H8N22O52S24", "method": "A stack is periodic, with one perfect trigonal prismatic sheet of 12 formula units between the two faces of a film of the insulator. The film was melted and quenched alone by the learned potential PET-MAD, with every mass set to 25 u, and four hydrogens on each face, which extra anions balance (two H₂O in an oxide). Restraints kept it within 21 Å, the anions apart, and each hydrogen on an anion near its face. That potential, with D3's dispersion, laid the sheet on the film and set the stack's height. Then r²SCAN+rVV10 relaxed its atoms for up to about eight steps at Γ, and r²SCAN at one other k-point lined up the sheet and the film's middle by the potentials at their atoms. The insulator's edges are medians over 6 cells of the glass alone, which PET-MAD quenched and r²SCAN relaxed. They are from PBE0 with 1/ε∞ of exact exchange, in one snapshot of PET-MAD's zero-point and 300 K vibrations. The sheet is cut from the 2H crystal, as r²SCAN+rVV10 relaxes that. Its edges are the free sheet's in HSE06, each moved as spin–orbit coupling moves r²SCAN's. The code is our DFT code, but for the crystal, the spin–orbit shifts and the glass's ε∞, which are VASP's.", "check_against_measurements": {"summary": "This method failed its check, against 20 barriers for holes by photoemission on MoS₂ and WS₂ of one or more layers. A change of insulator was 1.31 eV off (root mean square), where 0.5 was allowed and predicting no change gives 1.28. The values were 1.0 eV off, and the worst, one each of TiO₂ and ZnO, 2.5 eV. Three changes of channel on silica were 0.95 eV off, against 0.57. Six conduction edges by internal photoemission were from 0.4 eV too low to 1.4 eV too high. These figures are from before hydrogen was tethered to the anions in the melt. The channel's gap, which the barrier for electrons subtracts, is unchecked, as are the density, the permittivity and the bonds.", "properties": {}}, "caveats": ["The barriers rest on the dipoles of the film's faces, which the potential and the assumed amount of hydrogen set, and the standard errors leave that out. The potential feels no long-range field, and nothing keeps a film unpolarised. So a stack's barriers are for the film's middle, between faces whose own can differ by 2 eV. An insulator that is grown on a sheet may meet it quite differently, and its screening of the sheet's gap isn't included.", "A stack has a gap if r²SCAN gives it over 0.3 eV at its one k-point. The others are averaged in, and the mean is unsound if they are the majority.", "By our own rule, a cell is partly crystallised if its cations' strongest Bragg peak is over half a perfect crystal's. Glassy ones have 0.15 to 0.4 of it, and some lie between.", "The hybrid's gaps of these glasses can miss those of real films by about 2 eV either way. Silica's is 9.9 eV against a measured 8.9 (Afanas'ev and Stesmans, 2000).", "The quick quench leaves defects in some films, such as molecules of water, or silicon with under four anions."], "this_stack": {"electron_barrier_ev": 2.029, "hole_barrier_ev": 0.07, "r2scan_gap_at_one_k_point_ev": 1.129}, "mean_of_all_stacks": {"electron_barrier_ev": 2.375, "hole_barrier_ev": -0.275, "percent_with_a_gap": 100.0}, "partly_crystallised": true, "strongest_bragg_peak_of_the_cations": 0.646, "closest_pair_across_without_hydrogen": {"atoms": "S–O", "angstrom": 2.62}, "hydrogens_on_no_anion": 0, "oxygens_with_two_or_more_hydrogens": 0, "quench_ps": 15.3, "structure_from_learned_potential": {"lattice_angstrom": [[10.97, 0.0, 0.0], [-5.485, 9.5, 0.0], [0.0, 0.0, 23.532]], "sites_fractional": [["W", 0.1342, 0.6409, 0.0761], ["S", 0.7992, 0.3076, 0.0103], ["S", 0.8014, 0.3073, 0.1423], ["W", 0.3005, 0.9739, 0.0754], ["S", 0.9662, 0.6401, 0.011], ["S", 0.9676, 0.6413, 0.1426], ["W", 0.1323, 0.1403, 0.0744], ["S", 0.7999, 0.8076, 0.0088], ["S", 0.8003, 0.8072, 0.143], ["W", 0.3, 0.4762, 0.0747], ["S", 0.9658, 0.1404, 0.0087], ["S", 0.9677, 0.1414, 0.1416], ["W", 0.4665, 0.8075, 0.0763], ["S", 0.1328, 0.4746, 0.0084], ["S", 0.1337, 0.474, 0.142], ["W", 0.4675, 0.3081, 0.0762], ["S", 0.1336, 0.9734, 0.0085], ["S", 0.1325, 0.9736, 0.1404], ["W", 0.6346, 0.6418, 0.0759], ["S", 0.3014, 0.3084, 0.0091], ["S", 0.2973, 0.3091, 0.1397], ["W", 0.8, 0.9736, 0.0758], ["S", 0.4684, 0.6424, 0.009], ["S", 0.4667, 0.6408, 0.1417], ["W", 0.633, 0.1395, 0.0766], ["S", 0.3003, 0.8074, 0.0091], ["S", 0.2999, 0.8082, 0.1426], ["W", 0.8003, 0.4743, 0.0761], ["S", 0.4684, 0.142, 0.0093], ["S", 0.4663, 0.1407, 0.1426], ["W", 0.9658, 0.8072, 0.0756], ["S", 0.633, 0.4747, 0.0102], ["S", 0.6363, 0.475, 0.1412], ["W", 0.9678, 0.3076, 0.0753], ["S", 0.6321, 0.9725, 0.0104], ["S", 0.6337, 0.9739, 0.1426], ["N", 0.1365, 0.5605, 0.5087], ["N", 0.7187, 0.4247, 0.7494], ["O", 0.4868, 0.5079, 0.7859], ["O", 0.9831, 0.0283, 0.8659], ["N", 0.6822, 0.4407, 0.8819], ["O", 0.45, 0.9374, 0.287], ["O", 0.2637, 0.0042, 0.3392], ["Sc", 0.3001, 0.6997, 0.5681], ["Mg", 0.9497, 0.4756, 0.563], ["O", 0.1323, 0.6785, 0.3137], ["Sc", 0.0876, 0.9754, 0.386], ["N", 0.3651, 0.2089, 0.7534], ["Sc", 0.1622, 0.1089, 0.8218], ["Sc", 0.788, 0.2124, 0.6338], ["Mg", 0.9171, 0.146, 0.3192], ["Sc", 0.9307, 0.1853, 0.8593], ["O", 0.1731, 0.261, 0.6727], ["O", 0.3138, 0.513, 0.6006], ["O", 0.5311, 0.4739, 0.6634], ["O", 0.2638, 0.6106, 0.8371], ["Sc", 0.8603, 0.0959, 0.4424], ["N", 0.8915, 0.3591, 0.8387], ["Mg", 0.3482, 0.3429, 0.6202], ["O", 0.5965, 0.1331, 0.7039], ["Sc", 0.5892, 0.9318, 0.6924], ["O", 0.9228, 0.8138, 0.3456], ["Sc", 0.3921, 0.2949, 0.5022], ["Sc", 0.5447, 0.6232, 0.5101], ["Sc", 0.6166, 0.9839, 0.8475], ["O", 0.8751, 0.0054, 0.5182], ["O", 0.3871, 0.1853, 0.6357], ["O", 0.0248, 0.9998, 0.7397], ["Sc", 0.5396, 0.2951, 0.696], ["Mg", 0.6551, 0.9235, 0.5496], ["O", 0.9266, 0.5699, 0.4201], ["Sc", 0.3974, 0.0354, 0.7734], ["N", 0.7788, 0.9715, 0.2735], ["N", 0.7941, 0.0692, 0.7896], ["O", 0.5814, 0.4558, 0.5346], ["Sc", 0.2018, 0.3151, 0.4085], ["Sc", 0.7261, 0.5595, 0.6026], ["O", 0.4869, 0.4462, 0.2363], ["O", 0.9332, 0.3271, 0.7071], ["O", 0.063, 0.8877, 0.4653], ["N", 0.8398, 0.7163, 0.7961], ["O", 0.435, 0.7547, 0.3754], ["Sc", 0.067, 0.7908, 0.6172], ["Mg", 0.4277, 0.5846, 0.3432], ["Sc", 0.133, 0.4267, 0.6541], ["O", 0.6131, 0.3437, 0.417], ["Sc", 0.5885, 0.456, 0.3064], ["O", 0.2554, 0.1466, 0.246], ["Sc", 0.0305, 0.8118, 0.7513], ["Sc", 0.2655, 0.3452, 0.2652], ["Sc", 0.9824, 0.4142, 0.4398], ["O", 0.0426, 0.2748, 0.4702], ["N", 0.0594, 0.6301, 0.7623], ["N", 0.9043, 0.6446, 0.5456], ["Sc", 0.2994, 0.6341, 0.4464], ["Sc", 0.25, 0.7312, 0.7057], ["N", 0.7918, 0.4927, 0.2996], ["N", 0.0115, 0.9436, 0.603], ["Sc", 0.9636, 0.1466, 0.732], ["Mg", 0.1888, 0.4044, 0.5266], ["Mg", 0.544, 0.9043, 0.4366], ["Sc", 0.759, 0.5141, 0.4733], ["Sc", 0.2993, 0.8306, 0.3484], ["Sc", 0.3949, 0.0724, 0.2634], ["Sc", 0.4227, 0.1885, 0.3798], ["O", 0.1653, 0.4776, 0.3879], ["N", 0.8701, 0.6857, 0.6736], ["Mg", 0.2026, 0.0799, 0.683], ["Mg", 0.1884, 0.7366, 0.8379], ["O", 0.4714, 0.0468, 0.4177], ["Sc", 0.3016, 0.3662, 0.7492], ["Sc", 0.8107, 0.8762, 0.8238], ["Sc", 0.8277, 0.8541, 0.6538], ["O", 0.272, 0.1551, 0.4368], ["Sc", 0.2918, 0.9761, 0.4782], ["O", 0.4361, 0.8584, 0.7613], ["Sc", 0.7134, 0.2735, 0.8951], ["N", 0.5687, 0.1492, 0.829], ["O", 0.6823, 0.0555, 0.4859], ["O", 0.715, 0.9321, 0.3925], ["O", 0.7267, 0.6897, 0.4631], ["Sc", 0.4187, 0.0387, 0.5995], ["O", 0.322, 0.5452, 0.2747], ["Sc", 0.7441, 0.2437, 0.7718], ["Mg", 0.1398, 0.5057, 0.3032], ["N", 0.6099, 0.7987, 0.8503], ["Mg", 0.5113, 0.3314, 0.8268], ["Mg", 0.9544, 0.648, 0.342], ["Sc", 0.0968, 0.4645, 0.7941], ["N", 0.4631, 0.7617, 0.5078], ["Sc", 0.6824, 0.6019, 0.741], ["O", 0.7536, 0.1111, 0.9056], ["Sc", 0.8902, 0.8269, 0.5248], ["N", 0.1148, 0.2758, 0.796], ["O", 0.2495, 0.8619, 0.5584], ["O", 0.6346, 0.7671, 0.7096], ["O", 0.6302, 0.6554, 0.3267], ["Mg", 0.8005, 0.8017, 0.2797], ["O", 0.2595, 0.5307, 0.7235], ["Mg", 0.7304, 0.3172, 0.3496], ["O", 0.984, 0.3025, 0.5921], ["Sc", 0.4535, 0.677, 0.8006], ["O", 0.074, 0.3051, 0.2843], ["O", 0.2268, 0.25, 0.5533], ["N", 0.6869, 0.7401, 0.5859], ["Sc", 0.0222, 0.1254, 0.5759], ["Mg", 0.7481, 0.7742, 0.3901], ["Mg", 0.5017, 0.6468, 0.6448], ["O", 0.026, 0.6683, 0.8851], ["O", 0.4196, 0.7843, 0.6464], ["O", 0.0219, 0.1115, 0.382], ["O", 0.8449, 0.2461, 0.3841], ["Mg", 0.0653, 0.7013, 0.4798], ["O", 0.7775, 0.3943, 0.6256], ["O", 0.3308, 0.2394, 0.8716], ["Sc", 0.8619, 0.5497, 0.8298], ["N", 0.2059, 0.9305, 0.8197], ["O", 0.241, 0.7938, 0.4333], ["O", 0.5379, 0.236, 0.3064], ["O", 0.3704, 0.3611, 0.3455], ["O", 0.8241, 0.0463, 0.6608], ["Mg", 0.5979, 0.8994, 0.3178], ["Sc", 0.6214, 0.1925, 0.4773], ["N", 0.2105, 0.8912, 0.6881], ["N", 0.446, 0.1382, 0.5241], ["O", 0.612, 0.0403, 0.6042], ["N", 0.3596, 0.4641, 0.4658], ["Sc", 0.9014, 0.5151, 0.6979], ["O", 0.8131, 0.3641, 0.4989], ["O", 0.1026, 0.5998, 0.6368], ["H", 0.4911, 0.5329, 0.2247], ["H", 0.7726, 0.9963, 0.2323], ["H", 0.8125, 0.4729, 0.2594], ["H", 0.1702, 0.0812, 0.2264], ["H", 0.013, 0.6496, 0.9252], ["H", 0.3259, 0.2687, 0.9096], ["H", 0.1844, 0.9286, 0.8623], ["H", 0.6656, 0.515, 0.9004]]}, "structure_after_r2scan": {"lattice_angstrom": [[10.97, 0.0, 0.0], [-5.485, 9.5, 0.0], [0.0, 0.0, 23.532]], "sites_fractional": [["W", 0.1078, 0.6345, 0.0731], ["S", 0.7748, 0.3008, 0.0078], ["S", 0.7762, 0.3011, 0.1399], ["W", 0.2744, 0.9668, 0.0736], ["S", 0.9401, 0.634, 0.0066], ["S", 0.9414, 0.6344, 0.1401], ["W", 0.1078, 0.1337, 0.0732], ["S", 0.7744, 0.8009, 0.006], ["S", 0.7751, 0.8002, 0.1399], ["W", 0.2754, 0.4697, 0.0729], ["S", 0.9425, 0.1338, 0.0062], ["S", 0.942, 0.1343, 0.14], ["W", 0.4414, 0.8009, 0.0737], ["S", 0.1083, 0.4681, 0.006], ["S", 0.1083, 0.4683, 0.1398], ["W", 0.4428, 0.3022, 0.0741], ["S", 0.1088, 0.9674, 0.0061], ["S", 0.1059, 0.9654, 0.1393], ["W", 0.6082, 0.6338, 0.0731], ["S", 0.2758, 0.3018, 0.0071], ["S", 0.2736, 0.3032, 0.1391], ["W", 0.7749, 0.9677, 0.073], ["S", 0.4423, 0.6354, 0.0061], ["S", 0.4422, 0.6348, 0.1399], ["W", 0.6081, 0.1323, 0.0737], ["S", 0.2752, 0.8013, 0.0064], ["S", 0.274, 0.8, 0.1405], ["W", 0.7754, 0.4684, 0.0729], ["S", 0.442, 0.1347, 0.0072], ["S", 0.4423, 0.1335, 0.1407], ["W", 0.9411, 0.8004, 0.0726], ["S", 0.6071, 0.4672, 0.0066], ["S", 0.6127, 0.4688, 0.1389], ["W", 0.943, 0.3005, 0.0731], ["S", 0.6068, 0.9656, 0.0069], ["S", 0.6086, 0.9668, 0.1405], ["N", 0.1424, 0.5624, 0.5087], ["N", 0.7279, 0.4281, 0.7502], ["O", 0.4969, 0.5089, 0.7876], ["O", 0.9914, 0.0323, 0.8667], ["N", 0.6912, 0.4435, 0.8846], ["O", 0.4537, 0.9405, 0.2866], ["O", 0.2679, 0.0073, 0.3384], ["Sc", 0.3066, 0.7016, 0.5693], ["Mg", 0.9573, 0.4784, 0.5636], ["O", 0.1353, 0.6788, 0.314], ["Sc", 0.0933, 0.9775, 0.3878], ["N", 0.3722, 0.2109, 0.7536], ["Sc", 0.1713, 0.1119, 0.823], ["Sc", 0.7972, 0.2169, 0.6339], ["Mg", 0.9175, 0.1453, 0.3205], ["Sc", 0.9377, 0.1867, 0.8581], ["O", 0.179, 0.2627, 0.6736], ["O", 0.3213, 0.5163, 0.6011], ["O", 0.5363, 0.4761, 0.6656], ["O", 0.2736, 0.6129, 0.8383], ["Sc", 0.8669, 0.0977, 0.4438], ["N", 0.9008, 0.362, 0.8392], ["Mg", 0.3545, 0.3454, 0.6211], ["O", 0.6043, 0.1357, 0.7048], ["Sc", 0.5994, 0.9359, 0.6945], ["O", 0.9263, 0.8155, 0.3477], ["Sc", 0.3969, 0.2954, 0.5042], ["Sc", 0.55, 0.6242, 0.5122], ["Sc", 0.6243, 0.9854, 0.8456], ["O", 0.8814, 0.0078, 0.5196], ["O", 0.395, 0.1889, 0.636], ["O", 0.0311, 0.0007, 0.7408], ["Sc", 0.5481, 0.298, 0.6961], ["Mg", 0.6622, 0.926, 0.5504], ["O", 0.9304, 0.5697, 0.4202], ["Sc", 0.406, 0.0388, 0.7736], ["N", 0.7832, 0.9699, 0.2726], ["N", 0.801, 0.071, 0.7879], ["O", 0.5866, 0.4569, 0.5361], ["Sc", 0.2072, 0.3151, 0.4108], ["Sc", 0.733, 0.5613, 0.6033], ["O", 0.4826, 0.4511, 0.2347], ["O", 0.9419, 0.3307, 0.7079], ["O", 0.0676, 0.8886, 0.4664], ["N", 0.8516, 0.7188, 0.7979], ["O", 0.4396, 0.7577, 0.3749], ["Sc", 0.0762, 0.7937, 0.6179], ["Mg", 0.4251, 0.5819, 0.3449], ["Sc", 0.1412, 0.431, 0.6551], ["O", 0.6179, 0.3448, 0.4179], ["Sc", 0.5868, 0.4564, 0.3044], ["O", 0.2527, 0.1427, 0.2421], ["Sc", 0.041, 0.8157, 0.7516], ["Sc", 0.2619, 0.3384, 0.2667], ["Sc", 0.9876, 0.4161, 0.4403], ["O", 0.0479, 0.277, 0.4704], ["N", 0.0697, 0.6331, 0.7627], ["N", 0.9097, 0.6451, 0.5459], ["Sc", 0.3052, 0.6356, 0.4474], ["Sc", 0.2611, 0.7352, 0.7064], ["N", 0.7929, 0.499, 0.2989], ["N", 0.0186, 0.9444, 0.6035], ["Sc", 0.9748, 0.1503, 0.7309], ["Mg", 0.1912, 0.4043, 0.5284], ["Mg", 0.5506, 0.9072, 0.4366], ["Sc", 0.7645, 0.5158, 0.4747], ["Sc", 0.3029, 0.8314, 0.3488], ["Sc", 0.3963, 0.0745, 0.2656], ["Sc", 0.4297, 0.1906, 0.3814], ["O", 0.1741, 0.4791, 0.3875], ["N", 0.8791, 0.6888, 0.6748], ["Mg", 0.214, 0.084, 0.6845], ["Mg", 0.2, 0.741, 0.8374], ["O", 0.4762, 0.0485, 0.418], ["Sc", 0.312, 0.3695, 0.7493], ["Sc", 0.8224, 0.8811, 0.8218], ["Sc", 0.8352, 0.8553, 0.6547], ["O", 0.2774, 0.1559, 0.4376], ["Sc", 0.2968, 0.9764, 0.4797], ["O", 0.4466, 0.8618, 0.7628], ["Sc", 0.7201, 0.2745, 0.8929], ["N", 0.577, 0.1522, 0.8285], ["O", 0.6886, 0.0569, 0.486], ["O", 0.7221, 0.9351, 0.3918], ["O", 0.7317, 0.6912, 0.4649], ["Sc", 0.4252, 0.0397, 0.6011], ["O", 0.3241, 0.5426, 0.2742], ["Sc", 0.7542, 0.2485, 0.7707], ["Mg", 0.1428, 0.506, 0.3037], ["N", 0.622, 0.802, 0.8491], ["Mg", 0.5197, 0.3359, 0.8272], ["Mg", 0.9579, 0.6502, 0.3426], ["Sc", 0.107, 0.468, 0.7942], ["N", 0.4687, 0.7638, 0.5081], ["Sc", 0.6917, 0.6045, 0.7423], ["O", 0.7593, 0.1131, 0.9058], ["Sc", 0.8971, 0.8295, 0.5255], ["N", 0.1235, 0.2775, 0.7963], ["O", 0.2563, 0.8631, 0.5591], ["O", 0.6452, 0.771, 0.7112], ["O", 0.6294, 0.6541, 0.328], ["Mg", 0.8021, 0.7998, 0.2831], ["O", 0.2701, 0.5343, 0.7242], ["Mg", 0.7363, 0.3249, 0.3509], ["O", 0.9942, 0.3095, 0.5924], ["Sc", 0.462, 0.6772, 0.8009], ["O", 0.0726, 0.3038, 0.2827], ["O", 0.2312, 0.2516, 0.5546], ["N", 0.6927, 0.741, 0.5872], ["Sc", 0.0257, 0.1259, 0.5795], ["Mg", 0.7492, 0.7729, 0.392], ["Mg", 0.5103, 0.6498, 0.6463], ["O", 0.0427, 0.6625, 0.8894], ["O", 0.43, 0.7879, 0.6474], ["O", 0.0286, 0.1141, 0.3821], ["O", 0.8504, 0.25, 0.3837], ["Mg", 0.07, 0.7023, 0.4799], ["O", 0.7858, 0.3982, 0.6268], ["O", 0.3395, 0.2445, 0.8729], ["Sc", 0.8737, 0.5545, 0.8312], ["N", 0.2132, 0.9323, 0.8205], ["O", 0.2451, 0.7954, 0.4331], ["O", 0.541, 0.2399, 0.3063], ["O", 0.3706, 0.3597, 0.3448], ["O", 0.8407, 0.0531, 0.6586], ["Mg", 0.6011, 0.9002, 0.3174], ["Sc", 0.6278, 0.1943, 0.4779], ["N", 0.2224, 0.8959, 0.6883], ["N", 0.4529, 0.1389, 0.5251], ["O", 0.6208, 0.0437, 0.6053], ["N", 0.365, 0.465, 0.4666], ["Sc", 0.9112, 0.5189, 0.6983], ["O", 0.8201, 0.366, 0.4994], ["O", 0.1119, 0.6038, 0.6374], ["H", 0.4652, 0.5308, 0.2354], ["H", 0.7815, 0.9976, 0.2314], ["H", 0.8178, 0.4773, 0.2597], ["H", 0.1556, 0.0686, 0.2411], ["H", 0.0433, 0.5939, 0.9148], ["H", 0.3309, 0.2901, 0.9062], ["H", 0.1887, 0.9288, 0.863], ["H", 0.679, 0.5252, 0.8981]]}, "definitions": "The barrier for holes is the channel's valence edge less the insulator's, and that for electrons is the insulator's conduction edge less the channel's. By our own rule, the glass's valence edge passes over one filled level for every 20 anions, which in oxides usually puts it 0.2 to 0.7 eV under the highest, and with nitrogen can put it further. Its conduction edge passes over up to as many empty levels that are spread over fewer than ten atoms.", "run_times": ["r²SCAN and HSE06 on the channel in our DFT code, 2 runs (3 to 12 atoms): 22 to 28 s each on 16 vCPUs (AMD EPYC, Intel Xeon).", "melt, quench and vibrations of the glass with PET-MAD, 6 runs (115 atoms): 1,819 to 2,523 s each on 4 vCPUs (AMD EPYC).", "r²SCAN relaxation of the glass in our DFT code, 6 runs (115 atoms): 99 to 1,086 s each on 16 vCPUs (AMD EPYC, Intel Xeon).", "levels of the glass in our DFT code, once with HSE06 and twice with dielectric-dependent PBE0, 6 runs (115 atoms): 257 to 547 s each on 16 vCPUs (AMD EPYC).", "melt and quench of the film with PET-MAD, 16 runs (142 atoms): 1,561 to 2,789 s each on 4 vCPUs (AMD EPYC).", "relaxation of the sheet on the film with PET-MAD and D3, 16 runs (178 atoms): 333 to 704 s each on 4 vCPUs (AMD EPYC).", "r²SCAN+rVV10 relaxation of the stack in our DFT code, 16 runs (178 atoms): 73 to 138 s each on 16 vCPUs (AMD EPYC, Intel Xeon)."]}